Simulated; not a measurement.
{"series": "Scattering at the faces of RuAl (CsCl type), with about 8 O atoms on each nm², laid at random and annealed", "what_changes": "the face", "about": "These values are gathered from the members' own records, and the series may have further members that aren't given here. A pair of members is compared in the methods that have both. The methods disagree on it if two put it in opposite orders, each by more than any stated margin, and it's otherwise too close to tell if one is within that margin. Signs are counted likewise. A percentage is null where the mean size is within the margin. Agreement between methods doesn't show that they're right.", "quantities": [{"quantity": "drift_lost", "methods_and_checks": ["Plane-wave PAW DFT in the DFT code gave the probabilities with which the face reflects each Bloch state at the Fermi level of a half-infinite crystal into each other one. Boltzmann's equation then gave what that costs a current along the face, with the crystal's own band velocities and one mean free path for all states. Nothing is fitted. Structures were relaxed in r²SCAN (with rVV10 under a sheet), in cells about 1 nm wide, but for steps and ordered layers. A learned potential first relaxed any defects and roughness, and annealed or melted any cover that was laid at random, which may have ordered. All methods share those structures. Faces and their endings were chosen by their geometry, and not by their energies. drift_lost is 0 for a face that keeps every electron's velocity along it, and 1 for a diffuse one, and it passes 1 where electrons are turned back. One minus it is the specularity that gives a thick film the same resistivity under Fuchs' boundary condition on this crystal's own Fermi surface. That isn't the one that the free-electron formula would fit, nor the share that keeps its wavevector. The added resistivity times the thickness is for one such face on a film that is much thicker than the mean free path, and doesn't depend on that path. Both are means over the current's directions in the face, unless one is named. A point defect's cross-section is the rise in drift_lost over the flat bare face's, times the area for each defect. The atoms are frozen. Left out are roughness on scales beyond the cell, any conduction by surface states or by a covering layer itself, collisions while an electron lingers at the face, and a thin film's own quantised bands. This method missed its lab check. The main method differed from 14 measured rises in resistivity of thin single-crystal films, of 6 elemental metals, by a factor of 1.8 on average (all too low), with a guessed roughness or cover and the other face diffuse. In the one magnet it was over fourfold too low. It differed from 12 measured effects of covering or roughening a face by a factor of 2.0 on average, and on differences between one metal's covers did hardly better than predicting none. Nearly all of those measurements are from one laboratory. No compound has a firm check. Earlier calculations of scattering at faces missed too. For adsorbates in eight small cells, a cutoff of 570 eV, a thicker slab and a denser self-consistent mesh each moved drift_lost by at most 1.5%, four times the summed k-points by at most 3% (but one bare face's by 7%), and a deeper and finer relaxation by at most 6%. Cells 1.5 times as wide moved it by at most 3% for four rough faces and by +13% for an oxidised one, and raised four lone adsorbates' cross-sections by 0 to 23%. A smearing of 0.2 eV can itself change a face's reflections. Quantum wave packets, in tight-binding models fitted to DFT, were run on wide unrelaxed films 4 to 10 nm thick, with a lifetime of 15 fs. Their rise over the bulk's resistivity was the following multiple of this model's for the same finite film: 1.07 to 1.4 for rough Cu(111) and Cu(100), 1.4 to 1.6 for rough Rh(111), 1.6 to 2.4 for rough Mo(100), 0.8 to 0.9 for flat Cu(111), 1.2 to 1.3 for flat Rh(111), and 1.6 to 1.9 for flat Mo(100). On flat Cu(100) they gave a rise of 2 to 4%, where this model gives under 0.5%."], "members": [{"member": "RuAl(100), ending in Al", "note": "Its own record has a doubt."}, {"member": "RuAl(110)", "note": "Its two samples' drift_lost differs by 0.08.", "r²SCAN": 0.751, "PBEsol": 0.762, "LAK": 0.756}]}, {"quantity": "one face's added resistivity times the film's thickness, in µΩ cm nm", "methods_and_checks": ["Plane-wave PAW DFT in the DFT code gave the probabilities with which the face reflects each Bloch state at the Fermi level of a half-infinite crystal into each other one. Boltzmann's equation then gave what that costs a current along the face, with the crystal's own band velocities and one mean free path for all states. Nothing is fitted. Structures were relaxed in r²SCAN (with rVV10 under a sheet), in cells about 1 nm wide, but for steps and ordered layers. A learned potential first relaxed any defects and roughness, and annealed or melted any cover that was laid at random, which may have ordered. All methods share those structures. Faces and their endings were chosen by their geometry, and not by their energies. drift_lost is 0 for a face that keeps every electron's velocity along it, and 1 for a diffuse one, and it passes 1 where electrons are turned back. One minus it is the specularity that gives a thick film the same resistivity under Fuchs' boundary condition on this crystal's own Fermi surface. That isn't the one that the free-electron formula would fit, nor the share that keeps its wavevector. The added resistivity times the thickness is for one such face on a film that is much thicker than the mean free path, and doesn't depend on that path. Both are means over the current's directions in the face, unless one is named. A point defect's cross-section is the rise in drift_lost over the flat bare face's, times the area for each defect. The atoms are frozen. Left out are roughness on scales beyond the cell, any conduction by surface states or by a covering layer itself, collisions while an electron lingers at the face, and a thin film's own quantised bands. This method missed its lab check. The main method differed from 14 measured rises in resistivity of thin single-crystal films, of 6 elemental metals, by a factor of 1.8 on average (all too low), with a guessed roughness or cover and the other face diffuse. In the one magnet it was over fourfold too low. It differed from 12 measured effects of covering or roughening a face by a factor of 2.0 on average, and on differences between one metal's covers did hardly better than predicting none. Nearly all of those measurements are from one laboratory. No compound has a firm check. Earlier calculations of scattering at faces missed too. For adsorbates in eight small cells, a cutoff of 570 eV, a thicker slab and a denser self-consistent mesh each moved drift_lost by at most 1.5%, four times the summed k-points by at most 3% (but one bare face's by 7%), and a deeper and finer relaxation by at most 6%. Cells 1.5 times as wide moved it by at most 3% for four rough faces and by +13% for an oxidised one, and raised four lone adsorbates' cross-sections by 0 to 23%. A smearing of 0.2 eV can itself change a face's reflections. Quantum wave packets, in tight-binding models fitted to DFT, were run on wide unrelaxed films 4 to 10 nm thick, with a lifetime of 15 fs. Their rise over the bulk's resistivity was the following multiple of this model's for the same finite film: 1.07 to 1.4 for rough Cu(111) and Cu(100), 1.4 to 1.6 for rough Rh(111), 1.6 to 2.4 for rough Mo(100), 0.8 to 0.9 for flat Cu(111), 1.2 to 1.3 for flat Rh(111), and 1.6 to 1.9 for flat Mo(100). On flat Cu(100) they gave a rise of 2 to 4%, where this model gives under 0.5%."], "members": [{"member": "RuAl(100), ending in Al", "note": "Its own record has a doubt."}, {"member": "RuAl(110)", "note": "Its two samples' drift_lost differs by 0.08.", "r²SCAN": 8.19, "PBEsol": 8.28, "LAK": 8.28}]}]}